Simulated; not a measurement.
{"formula": "La4PNTe2", "space_group": "P2/m", "property": "band gap", "method": {"name": "HSE06, without phonons or spin–orbit coupling, but for the values that name the coupling", "program": "dft", "known_error": "In our tests HSE06 closed several narrow gaps, of up to 0.3 eV, and an optical one of 0.75 eV. A zero can also be false where the real crystal has a lower symmetry."}, "notes": ["The calculation keeps the crystal's symmetry, so it could miss a gap that needs orbitals or charges to order, or atoms to pair."], "structure": {"cell": {"a": 7.24, "b": 4.187, "c": 7.737, "beta": 108.16}, "sites": [["La", "2m", 0.2849, 0, 0.803], ["La", "2n", 0.2569, 0.5, 0.2046], ["P", "1a", 0, 0, 0], ["N", "1e", 0.5, 0.5, 0], ["Te", "1f", 0, 0.5, 0.5], ["Te", "1g", 0.5, 0, 0.5]], "relaxed_in": "r²SCAN+rVV10", "starting_structure": "a calculated one from the Alexandria database"}, "values": {"band_gap_eV": 0.0, "band_gap_with_spin_orbit_eV": 0.0}, "ground_state": {"method": "r²SCAN+rVV10", "program": "dft", "energy_above_hull_meV_per_atom": 105, "band_gap_eV": 0.0, "band_gap_with_spin_orbit_eV": 0.0, "magnetic_order": "none"}, "notes_on_the_results": {"notes": ["When HSE06 is made self-consistent with spin–orbit coupling, there is still no gap."]}, "run_times": {"this_property": ["HSE06 single point with band energies (8 atoms, 72 k-points, bands at 7 k-points): 22 s on 16 vCPUs (AMD EPYC).", "r²SCAN+SOC single point with band energies (8 atoms, 120 k-points, with a search for the band edges over many further k-points): 19 s on 16 vCPUs (AMD EPYC).", "HSE06+SOC single point with band energies (8 atoms, 72 k-points, bands at 1 k-point): 2.4 min on 16 vCPUs (AMD EPYC).", "r²SCAN single point (8 atoms, 48 k-points): 8 s on 4 vCPUs (AMD EPYC).", "r²SCAN single point (8 atoms, 384 k-points): 8 s on 16 vCPUs (AMD EPYC).", "r²SCAN single point with band energies (8 atoms, 200 k-points, bands at 295 k-points): 11 s on 16 vCPUs (AMD EPYC).", "Together these used 55 vCPU-minutes."]}}